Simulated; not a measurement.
{"formula": "VZn2", "space_group": "Cmcm", "property": "altermagnetism and spin splitting", "method": {"name": "r²SCAN", "program": "dft", "known_error": "Its classing of a given order agreed with a second analysis for all 137 antiferromagnets in our tests, so it is as sure as the calculated order and structure."}, "notes": ["The remaining notes are on the crystal's structure and ground state.", "r²SCAN can give a metal moments that are too large, or that the real one lacks, and can choose the wrong order.", "r²SCAN's large moments on V made several metals' volumes over 5% too large in our tests."], "caution": "The crystal's structure or ground state is in some doubt; see the notes after the results.", "values": {"is_altermagnet": false, "largest_spin_moment_within_a_sphere_μB": 1.53}, "structure": {"cell": {"a": 2.671, "b": 14.302, "c": 4.373}, "sites": [["V", "4c", 0, 0.0461, 0.25], ["Zn", "4c", 0, 0.3831, 0.25], ["Zn", "4c", 0, 0.7165, 0.25]], "relaxed_in": "r²SCAN", "starting_structure": "a calculated one from the Open Quantum Materials Database"}, "ground_state": {"method": "r²SCAN", "program": "dft", "energy_above_hull_meV_per_atom": 43, "magnetic_order": "antiferromagnetic"}, "notes_on_the_results": {"notes": ["In the calculated order, spins are opposed in all of the V–V pairs at 2.55 Å and in all at 2.67 Å. The real crystal's pattern can be another.", "It isn't an altermagnet, since a translation takes one spin's atoms to the other's, which makes the two spins' bands the same at every k-point. None of the orders that were searched is one.", "The remaining notes are on the crystal's structure and ground state.", "The crystal lies 43 meV per atom above another structure of this formula, one from Alexandria in space group I4/mmm."]}}